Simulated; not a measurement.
{"formula": "GdSc3(BO3)4", "space_group": "R32", "property": "band gap", "method": {"name": "HSE06, without phonons or spin–orbit coupling", "program": "dft", "known_error": "In our tests on 19 crystals other than halides to which it gave over 6 eV, HSE06 missed the measured gap, mostly an edge of absorption, by 0.65 eV on average, and was usually too narrow."}, "notes": ["The least direct gap is taken within one spin.", "HSE06's band edges were sought on its k-mesh, at points where the ground state's bands lie at or near their edges, and where its own levels pointed to a narrower gap. So a place that symmetry doesn't fix is usually taken from those bands, and is only rough.", "HSE06 with spin–orbit coupling isn't set up here for magnets.", "Coordinates of k are in the reciprocal axes of the conventional cell.", "The remaining notes are on the crystal's structure and ground state.", "r²SCAN can choose the wrong magnetic order, or give one to a crystal that really has none."], "caution": "The crystal's structure or ground state is in some doubt; see the notes after the results.", "values": {"band_gap_eV": 6.48, "gap_type": "between opposite spins", "valence_top_at": "Γ", "conduction_bottom_at": "near zone-boundary point k = (1, 0, 0)", "least_direct_gap_eV": 6.72, "least_direct_gap_at": "Γ", "band_gap_with_spin_orbit_eV": null}, "structure": {"cell": {"a": 9.769, "c": 7.892}, "sites": [["Gd", "3a", 0, 0, 0], ["Sc", "9d", 0.546, 0, 0], ["B", "3b", 0, 0, 0.5], ["B", "9e", 0.4532, 0, 0.5], ["O", "9e", 0.5935, 0, 0.5], ["O", "9e", 0.8595, 0, 0.5], ["O", "18f", 0.0176, 0.2074, 0.1772]], "relaxed_in": "r²SCAN", "starting_structure": "a guess, made by putting other elements into another crystal's structure, and relaxing or resizing it with learned potentials"}, "ground_state": {"method": "r²SCAN", "program": "dft", "energy_above_hull_meV_per_atom": 8, "band_gap_eV": 3.97, "magnetic_order": "ferromagnetic", "kind_of_order_is_decided_in_this_method": false}, "notes_on_the_results": {"notes": ["The valence top is in the minority spin, and the conduction bottom in the other.", "The remaining notes are on the crystal's structure and ground state.", "Learned potentials relaxed some other structures of this formula and put them higher, and DFT didn't calculate them, so one may still be lower.", "The magnetic order is undecided, since the lowest states are too close to rank with confidence."]}, "run_times": {"this_property": ["HSE06 single point with band energies (20 atoms, 3×3×3 k-mesh, bands at 4 k-points, spin-polarised): 62 s on 16 vCPUs (Intel Xeon)."]}}